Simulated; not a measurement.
{"formula": "C15H17ClN2O", "space_group": "P-1", "property": "refractive index and optical absorption", "method": {"name": "r²SCAN+rVV10 by independent particles, moved to HSE06's gap, without excitons, local fields, phonons or spin–orbit coupling", "program": "dft", "known_error": "In our tests on three crystals of molecules or rare-gas atoms the refractive index was 6 to 9% too high, partly because their relaxed cells are denser than the measured ones."}, "notes": ["Local fields, which are strong in a molecule or a molecular ion, would lower the index most along its bonds, and can halve the birefringence, though they hardly changed a carbonate's.", "The onsets rest on HSE06's gap, which is too narrow in such crystals, and leave out excitons, which lower a real edge and so take back much of that error, or reverse it. In our two tests, that gap lay 0.3 and 0.4 eV above the measured edge of absorption.", "Coordinates of k are in the reciprocal axes of the conventional cell."], "caution": "The crystal's structure or ground state is in some doubt; see the notes after the results.", "structure": {"cell": {"a": 6.856, "b": 9.371, "c": 11.215, "alpha": 67.72, "beta": 82.97, "gamma": 76.04}, "sites": [["C", "2i", 0.0449, 0.0681, 0.1968], ["C", "2i", 0.1205, 0.8935, 0.2445], ["C", "2i", 0.1588, 0.8174, 0.1568], ["C", "2i", 0.1772, 0.6463, 0.5837], ["C", "2i", 0.1912, 0.6696, 0.4547], ["C", "2i", 0.2239, 0.4732, 0.8122], ["C", "2i", 0.2273, 0.4953, 0.6807], ["C", "2i", 0.2351, 0.6588, 0.1768], ["C", "2i", 0.2546, 0.5362, 0.4166], ["C", "2i", 0.2698, 0.6104, 0.0623], ["C", "2i", 0.2788, 0.3238, 0.9035], ["C", "2i", 0.2893, 0.3622, 0.6428], ["C", "2i", 0.2995, 0.3882, 0.5098], ["C", "2i", 0.3367, 0.1921, 0.8657], ["C", "2i", 0.3427, 0.2105, 0.7375], ["H", "2i", 0.1149, 0.9047, 0.7754], ["H", "2i", 0.0614, 0.1189, 0.0924], ["H", "2i", 0.1212, 0.9042, 0.4194], ["H", "2i", 0.1291, 0.7486, 0.6115], ["H", "2i", 0.1276, 0.123, 0.2387], ["H", "2i", 0.1253, 0.6007, 0.0374], ["H", "2i", 0.1334, 0.8932, 0.0572], ["H", "2i", 0.1816, 0.5762, 0.8394], ["H", "2i", 0.2804, 0.3071, 1.0046], ["H", "2i", 0.3085, 0.0753, 0.4301], ["H", "2i", 0.3171, 0.9507, 0.5692], ["H", "2i", 0.3408, 0.4324, 0.2827], ["H", "2i", 0.3479, 0.2874, 0.4797], ["H", "2i", 0.3722, 0.4957, 0.0834], ["H", "2i", 0.3278, 0.6982, 0.9791], ["H", "2i", 0.378, 0.0749, 0.9381], ["H", "2i", 0.3896, 0.1084, 0.709], ["O", "2i", 0.2244, 0.019, 0.5007], ["N", "2i", 0.1433, 0.8275, 0.3714], ["N", "2i", 0.2796, 0.5411, 0.2888], ["Cl", "2i", 0.4837, 0.2004, 0.2669]], "relaxed_in": "r²SCAN+rVV10", "starting_structure": "a measured one from the Crystallography Open Database"}, "values": {"refractive_index_at_long_wavelengths": 1.95, "electronic_permittivity": 3.79, "refractive_index_at_589_nm": 2.11, "refractive_index_at_589_nm_by_polarisation": {"at 8° from a": 1.59, "at 25° from b": 2.03, "at 37° from c": 2.59}, "birefringence_at_long_wavelengths": 0.726, "birefringence_at_589_nm": 1.003, "abbe_number": null, "onset_of_direct_absorption_at_1_per_μm_eV": 2.36, "onset_above_band_gap_eV": 0.02, "onset_of_direct_absorption_at_10_per_μm_eV": 3.09, "direct_absorption_at_589_nm_per_μm": 0, "efficiency_of_an_ideal_solar_cell_0.5_μm_thick_by_direct_absorption_percent": 10.2}, "ground_state": {"method": "r²SCAN+rVV10", "program": "dft", "energy_above_hull_meV_per_atom": 143, "magnetic_order": "none"}, "notes_on_the_results": {"notes": ["Every transition is moved up by 0.62 eV, which makes the least direct gap 2.36 eV, as in HSE06. That is also its band gap, to within 0.02 eV.", "The transition across r²SCAN+rVV10's least direct gap, at a point near k = (−0.01, 0.32, 0.17), is weak: its Kane energy 2|p|²/m is 0.05 eV, as a mean over polarisations. The first transition at that point whose mean Kane energy is 1 eV or more lies 1.09 eV higher.", "Some polarisation reaches 1 per μm at 2.36 eV, and at 3.34 eV all of them do, a spread of 0.98 eV. The first polarisation lies at 46° from c and the last nearly perpendicular to the bc plane, 52° apart. In between, the strongest absorption falls back to 0.67 per μm, at 2.87 eV.", "Up to 9 eV, the mean ε₂, smoothed by 0.1 eV, has peaks of 7.8 at 3.4 eV, 1.7 at 4.4 eV, 3.3 at 5.1 eV and 1.7 at 7.5 eV.", "The mean index rises by 0.1633 from 656 to 486 nm, for an Abbe number of 6.8, which doesn't count, since the crystal absorbs at or near those wavelengths.", "Sunlight (AM1.5G) offers 8.3 mA/cm² above the band gap of 2.34 eV, of which a film 500 nm thick on a mirror, with no reflection at its front, absorbs 5.4. With only the radiative loss of a perfect absorber with that gap, a film's efficiency would be 10.2%.", "The remaining notes are on the crystal's structure and ground state.", "Its volume ends 6% smaller than in the measured structure from which it began. The calculation leaves out thermal and zero-point expansion.", "In our tests on crystals of molecules, so narrow a gap in r²SCAN+rVV10 was typically 25 to 40% narrower than HSE06's, which may itself be too narrow."]}, "run_times": {"this_property": ["HSE06 single point with band energies (72 atoms, 18 k-points, bands at 7 k-points): 55 s on 32 vCPUs (Intel Xeon).", "r²SCAN+rVV10 single point with independent-particle optics (72 atoms, 30 k-points, 264 bands, k·p interpolation between the k-points): 48 s on 16 vCPUs (AMD EPYC).", "r²SCAN+rVV10 single point with independent-particle optics (72 atoms, 30 k-points, 1 k-point for the optics, 91 empty bands): 26 s on 16 vCPUs (AMD EPYC).", "Together these used 49 vCPU-minutes."]}}